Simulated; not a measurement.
{"formula": "Ag2ZnSnS4", "space_group": "I-42m", "property": "phonon spectrum", "method": {"name": "harmonic phonons by finite displacements in r²SCAN", "program": "The DFT code for the forces and phonopy 4.13 for the interpolation, with our own scripts for the force constants and sums", "known_error": "In our tests of r²SCAN on insulators without moments, the highest optical frequency at Γ, without any longitudinal shift, was typically 1.3% from the measured one (91 crystals) and the entropy at 298 K 1.2% (62), with nine in ten within about 6 and 4%, but one soft polar mode was 30% too low."}, "notes": ["The force constants are from frozen waves at 4 distinct wavevectors, on a superlattice that is at least 10 Å across.", "The LO–TO splitting is from Born charges and ε∞ found by perturbation theory with r²SCAN.", "The optical frequencies at Γ are without the shift of the longitudinal modes.", "The sums over the modes are given whether or not the crystal survives to each temperature, and leave out anharmonicity and thermal expansion.", "An instability between the calculated wavevectors could be missed, as could a weak one to a uniform strain.", "The Debye temperature is that of a Debye spectrum with the same mean frequency, and can lie far from the usual one, which rests on the sound waves.", "The dispersion's lines are in the reciprocal axes of the conventional cell, and run from Γ up to the wave that doubles the primitive cell. A point with * is interpolated, which is least sure for the lowest branches, and can make a real mode imaginary. At ζ = 0 the longitudinal modes have their shift for that direction.", "Wavevectors q are in the reciprocal axes of the conventional cell.", "The values leave out spin–orbit coupling.", "The remaining notes are on the crystal's structure and ground state.", "A real form can lie above another if it is made at high pressure or temperature. DFT can also misrank two forms, as r²SCAN puts rutile above anatase, and hcp Co above bcc.", "r²SCAN puts Cu's and Ag's filled d levels too high, so such a compound's gap is typically 0.6 to 1.1 eV too narrow, and can close."], "caution": "The crystal's structure or ground state is in some doubt; see the notes after the results.", "structure": {"cell": {"a": 5.48, "c": 12.211}, "sites": [["Ag", "4d", 0, 0.5, 0.25], ["Zn", "2a", 0, 0, 0], ["Sn", "2b", 0, 0, 0.5], ["S", "8i", 0.2443, 0.2443, 0.1145]], "relaxed_in": "r²SCAN", "starting_structure": "a calculated one from the Materials Project"}, "values": {"has_imaginary_modes": false, "highest_frequency_cm-1": 357, "optical_frequencies_at_gamma_cm-1": [44, 44, 55, 55, 55, 88, 137, 148, 148, 187, 187, 230, 267, 267, 271, 287, 290, 321, 321, 323, 338], "highest_longitudinal_frequency_at_gamma_cm-1": 354, "frequencies_at_zone_boundary_cm-1": {"q = (1/2, 1/2, 0)": [29, 32, 39, 49, 49, 53, 55, 70, 110, 120, 142, 154, 187, 192, 247, 247, 274, 275, 276, 283, 324, 326, 330, 343], "q = (1/2, 0, 1/2)": [30, 33, 43, 46, 56, 58, 89, 90, 111, 124, 127, 128, 213, 216, 238, 239, 261, 276, 283, 290, 318, 321, 343, 348], "q = (0, 0, 1)": [31, 31, 38, 46, 46, 55, 55, 83, 98, 108, 150, 150, 194, 194, 247, 258, 264, 264, 287, 293, 321, 321, 324, 357]}, "dispersion_cm-1": {"(ζ, 0, 0)": {"ζ = 0": [0, 0, 0, 44, 44, 55, 55, 55, 88, 137, 148, 149, 187, 204, 230, 267, 271, 276, 287, 290, 321, 323, 338, 346], "ζ = 1/4*": [25, 31, 42, 48, 48, 57, 65, 68, 87, 131, 142, 143, 200, 214, 223, 264, 264, 276, 287, 289, 321, 321, 340, 348], "ζ = 1/2*": [29, 33, 43, 48, 52, 60, 86, 93, 110, 124, 128, 130, 210, 222, 234, 242, 261, 276, 283, 290, 318, 321, 343, 349], "ζ = 3/4*": [30, 32, 37, 48, 54, 62, 71, 87, 103, 109, 143, 144, 199, 211, 239, 251, 264, 270, 283, 292, 317, 321, 338, 350], "ζ = 1": [31, 31, 38, 46, 46, 55, 55, 83, 98, 108, 150, 150, 194, 194, 247, 258, 264, 264, 287, 293, 321, 321, 324, 357]}, "(ζ, ζ, 0)": {"ζ = 0": [0, 0, 0, 44, 44, 55, 55, 55, 88, 137, 148, 149, 187, 204, 230, 267, 271, 276, 287, 290, 321, 323, 338, 346], "ζ = 1/8*": [17, 26, 36, 46, 51, 53, 56, 63, 88, 134, 142, 149, 188, 214, 226, 266, 269, 271, 289, 290, 322, 322, 335, 349], "ζ = 1/4*": [27, 42, 42, 48, 52, 54, 55, 85, 97, 125, 130, 151, 190, 213, 232, 258, 265, 272, 286, 289, 319, 324, 335, 350], "ζ = 3/8*": [31, 34, 40, 50, 50, 55, 67, 67, 109, 118, 137, 153, 190, 197, 244, 250, 269, 273, 281, 285, 321, 325, 334, 346], "ζ = 1/2": [29, 32, 39, 49, 49, 53, 55, 70, 110, 120, 142, 154, 187, 192, 247, 247, 274, 275, 276, 283, 324, 326, 330, 343]}, "(0, 0, ζ)": {"ζ = 0": [0, 0, 0, 44, 44, 55, 55, 55, 88, 140, 148, 148, 187, 187, 230, 267, 267, 271, 290, 298, 321, 321, 323, 354], "ζ = 1/4*": [14, 14, 29, 45, 45, 53, 53, 53, 88, 138, 149, 149, 188, 188, 232, 266, 266, 270, 290, 297, 321, 321, 324, 355], "ζ = 1/2*": [24, 24, 47, 48, 48, 51, 51, 56, 86, 131, 149, 149, 190, 190, 237, 265, 265, 267, 289, 295, 321, 321, 324, 355], "ζ = 3/4*": [30, 30, 41, 47, 47, 53, 53, 80, 85, 120, 150, 150, 193, 193, 243, 262, 264, 264, 288, 293, 321, 321, 324, 356], "ζ = 1": [31, 31, 38, 46, 46, 55, 55, 83, 98, 108, 150, 150, 194, 194, 247, 258, 264, 264, 287, 293, 321, 321, 324, 357]}}, "density_of_states": {"bin_width_cm-1": 20, "percent_of_modes": [0, 10, 15, 5, 5, 5, 6, 5, 0, 4, 4, 4, 5, 10, 8, 3, 8, 6]}, "mean_frequency_cm-1": 177, "mean_frequency_by_element_cm-1": {"Ag": 67, "Zn": 139, "Sn": 142, "S": 250}, "debye_temperature_of_the_mean_frequency_K": 339, "widest_gap_cm-1": 33, "branch_groups": [{"branches": 12, "range_cm-1": [0, 154], "kinetic_energy_percent": {"Ag": 47, "Zn": 20, "Sn": 20, "S": 14}}, {"branches": 8, "range_cm-1": [187, 298], "kinetic_energy_percent": {"S": 87}}, {"branches": 4, "range_cm-1": [316, 357], "kinetic_energy_percent": {"S": 85, "Sn": 14}}], "zero_point_energy_meV_per_atom": 32.9, "vibrational_free_energy_meV_per_atom": {"50 K": 31, "100 K": 26, "200 K": 3, "298 K": -30, "600 K": -174, "1000 K": -424}, "vibrational_entropy_J_per_K_mol_atoms": {"50 K": 7.0, "100 K": 15.2, "200 K": 27.9, "298 K": 36.8, "600 K": 53.4, "1000 K": 66.0}, "isochoric_heat_capacity_J_per_K_mol_atoms": {"50 K": 8.9, "100 K": 15.1, "200 K": 21.1, "298 K": 23.0, "600 K": 24.4, "1000 K": 24.8}, "isochoric_specific_heat_at_298_K_J_per_g_K": 0.349, "mean_on_site_force_constant_N_per_m": {"Ag": 46, "Zn": 97, "Sn": 214, "S": 130}, "rms_displacement_along_one_axis_at_298_K_Å": {"Ag": 0.187, "Zn": 0.125, "Sn": 0.106, "S": 0.122}, "rms_displacement_along_one_axis_at_0_K_Å": {"Ag": 0.057, "Zn": 0.05, "Sn": 0.04, "S": 0.054}, "rms_displacement_by_axis_at_298_K_Å": {"Ag": {"c": 0.148, "perpendicular to c": 0.203}, "Zn": {"c": 0.132, "perpendicular to c": 0.121}, "Sn": {"c": 0.108, "perpendicular to c": 0.104}, "S": {"c": 0.116, "perpendicular to c": 0.125}}}, "ground_state": {"method": "r²SCAN", "program": "dft", "energy_above_hull_meV_per_atom": 20, "magnetic_order": "none"}, "notes_on_the_results": {"notes": ["The zone's boundary is listed only where a wave doubles the cell. The softest mode there has 89% of its kinetic energy on Ag and 11% on S, and moves the atoms mostly perpendicular to c. Ag moves furthest.", "The remaining notes are on the crystal's structure and ground state.", "The crystal lies 20 meV per atom above another structure of this formula, one from Alexandria in space group I-4."]}, "run_times": {"this_property": ["r²SCAN single point (8 atoms, 288 k-points): 10 s on 4 vCPUs (AMD EPYC).", "r²SCAN single point, 34 runs: from 8 s (8 atoms, 288 k-points) to 63 s (16 atoms, 144 k-points) on 16 vCPUs, summing to 16 min.", "r²SCAN DFPT permittivity and Born charges with their ground state (8 atoms, 200 k-points, 960-point non-uniform k-mesh for the field's response in a reduced basis): 3.8 min on 16 vCPUs (AMD EPYC).", "phonopy, phonon spectrum and thermal properties from given force constants (8 atoms): 2 s on 4 vCPUs (Intel Xeon).", "phonopy, phonon density of states from given force constants (8 atoms): 2 s on 4 vCPUs (Intel Xeon).", "phonopy, phonon dispersion from given force constants (8 atoms): 1 s on 4 vCPUs (Intel Xeon).", "Together these used 5.4 vCPU-hours."]}}